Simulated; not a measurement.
{"formula": "Ti6NbBi", "space_group": "Amm2", "property": "magnetic ground state among collinear orders", "method": {"name": "r²SCAN", "program": "dft", "known_error": "On metals with no moment on V to Ni or in an f shell in our tests, it told rightly whether a magnet has a net moment or is an antiferromagnet in 4 of 7, gave moments to 7 of 18 that have no magnetic order, and made weak magnets' moments several times too large. Its competing phases and elements may have used any of our builds. Put on one zero, their energies agreed within 0.13 meV per atom in nine of ten, but about one magnetic run in fifty ended in another state."}, "notes": ["The moments are spins alone, and a site's is that within a sphere whose radius is about 0.4 of its atom's shortest bond.", "A label such as Ti1 counts that element's sites, in the structure's order.", "The values with spin–orbit coupling rest on a further run, with no atom moved and the spins started along c. All the others leave it out.", "r²SCAN can give a metal moments that are too large, or that the real one lacks, and can choose the wrong order."], "caution": "Some of these results are doubtful; see the notes after them.", "structure": {"cell": {"a": 4.577, "b": 6.741, "c": 9.45}, "sites": [["Ti", "2a", 0, 0, 0], ["Ti", "2b", 0.5, 0, 0.2309], ["Ti", "4d", 0, 0.2213, 0.2451], ["Ti", "4e", 0.5, 0.2398, 0.4882], ["Nb", "2a", 0, 0, 0.4909], ["Bi", "2b", 0.5, 0, 0.7426]], "relaxed_in": "r²SCAN", "starting_structure": "a calculated one from the Alexandria database"}, "values": {"magnetic_order": "antiferromagnetic", "kind_of_order_is_decided_in_this_method": true, "net_moment_μB_per_formula_unit": 0.0, "site_moments_μB": {"Ti1": [0.93, -0.93], "Ti2": [1.0, -1.0], "Ti3": [0.31, -0.31], "Ti4": [0.48, -0.48], "Nb": [0.21, -0.21]}, "with_spin_orbit": {"sizes_of_spin_moments_μB": {"Ti": {"from": 0.31, "to": 0.99}, "Nb": 0.22}}, "without_it_on_the_same_k_points": {"sizes_of_spin_moments_μB": {"Ti": {"from": 0.31, "to": 1.0}, "Nb": 0.22}}, "list_of_orders": [{"order": "the ground state's order (spins opposed in none of the Ti2–Ti3 pairs at 2.72 Å, all of the Ti1–Ti3 pairs at 2.77 Å, none of the Ti1–Ti4 pairs at 2.87 Å, none of the Ti2–Ti4 pairs at 2.96 Å and none of the Ti3–Ti3 pairs at 3.01 Å)", "energy_meV_per_magnetic_atom": -11.5}, {"order": "spins opposed in none of the Ti2–Ti3 pairs at 2.72 Å, all of the Ti1–Ti3 pairs at 2.77 Å, none of the Ti1–Ti4 pairs at 2.87 Å, all of the Ti2–Ti4 pairs at 2.96 Å and none of the Ti3–Ti3 pairs at 3.01 Å", "energy_meV_per_magnetic_atom": 0}, {"order": "spins opposed in none of the Ti2–Ti3 pairs at 2.72 Å, all of the Ti1–Ti3 pairs at 2.77 Å, half of the Ti1–Ti4 pairs at 2.87 Å, half of the Ti2–Ti4 pairs at 2.96 Å and none of the Ti3–Ti3 pairs at 3.01 Å", "energy_meV_per_magnetic_atom": 4.1}]}, "ground_state": {"method": "r²SCAN", "program": "dft", "energy_above_hull_meV_per_atom": 38}, "notes_on_the_results": {"notes": ["By their coarse meshes of k-points, the list's energies can be several meV off.", "Spins are opposed in all of the Ti1–Ti2 pairs at 3.16 Å and in none of the Ti1–Ti1 pairs at 4.58 Å. The spins form alternating (012) layers, 1.9 Å apart.", "This is the lowest state found from 37 collinear starts. The list's distances and energies, per magnetic atom, are from rougher runs with fewer k-points, on the structure relaxed from parallel spins. With the two compared states relaxed and with the full k-points, this state lies 18.7 meV per magnetic atom below the state that parallel spins led to. Some spins of a parallel start turned over by themselves, so there is no relaxed parallel state to compare with. One of the rougher runs did end with its spins parallel (0.3 μB on only half of the Ti), at +58 on the list's scale. The list leaves out further states, from +16.5 up. The atoms that count as magnetic here are 1/3 of the Ti."]}}